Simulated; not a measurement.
{"formula": "YAgMgF6", "space_group": "P4_2nm", "property": "point defect", "of": {"defect": "interstitial H"}, "method": {"name": "r²SCAN supercell at one k-point, searched from several starting structures in PBEsol, corrected for its size, and set against HSE06's band edges", "program": "VASP 6.6.1, with our DFT code for the band edges and the permittivity, and pydefect 0.10.1 for the correction", "known_error": "Hydrogen's levels were 0.07 eV from measured ones on average in eight semiconductors, though in wide gaps it came out deep where a shallow state is also seen; formation energies were 0.5 eV off for Schottky and Frenkel pairs, nearly all in halides, and a like calculation of neutral oxygen vacancies was 0.8 eV off."}, "notes": ["Charges from +1 to −1 were calculated, in a supercell of 72 atoms whose images lie 10.2 Å apart. There, at one mean-value k-point, away from Γ, VASP relaxed twelve defect structures with PBEsol, and then, with r²SCAN, the best at each charge that the defect held. A relaxation stops, often at its first step in the second functional, once it is predicted to gain under 4 meV more in the first or 8 meV in the second, and that gain is counted. One that runs out of steps may have up to 50 meV left. The size correction (after Kumagai and Oba) uses a static permittivity of 6.0 to 7.1 by axis.", "Only its likeliest places were calculated, so a lower one may have been missed. Only the nearest neighbours are listed, so longer bonds may be left out. HSE06 often makes so wide a gap too narrow, by a few tenths of an eV or, in the widest, by over 2 eV, so levels may lie further from one edge or both than is given, and one just inside the true gap may be missed. The edges' error also passes into the formation energies of charged states, and of those with a shallow or localised carrier.", "The remaining notes are on the crystal's structure and ground state.", "r²SCAN puts Cu's and Ag's filled d levels too high, so such a compound's gap is typically 1 to 2 eV too narrow, and can close."], "structure": {"cell": {"a": 5.111, "c": 10.054}, "sites": [["Ag", "2a", 0, 0, 0], ["Y", "2a", 0, 0, 0.3283], ["Mg", "2a", 0, 0, 0.6669], ["F", "4c", 0.1736, 0.1736, 0.5092], ["F", "4c", 0.2011, 0.2011, 0.8031], ["F", "4c", 0.2267, 0.2267, 0.1856]], "relaxed_in": "r²SCAN", "starting_structure": "a calculated one from the Alexandria database"}, "values": {"host_band_gap_eV": 4.93, "stable_charges": [1, -1], "transition_levels": [{"charges": "+1/-1", "above_valence_band_eV": 2.76, "below_conduction_band_eV": 2.17}], "formation_energy_with_fermi_level_at_valence_band_top_eV": {"+1": -0.31, "0": 2.98, "-1": 5.2}, "formation_energy_with_fermi_level_in_mid_gap_eV": 2.15, "growth_for_these_energies": {"favours_the_defect": "most", "chemical_potentials_from_elements_at_0_K_eV": {"H": -1.2}, "in_equilibrium_with": ["the phases into which the crystal would decompose, in its place", "solid YAgF₄ (structure by analogy)", "solid Ag₂F from the Materials Project", "solid YF₃ from the Materials Project", "solid AgHF₂ (structure by analogy)"]}}, "ground_state": {"method": "r²SCAN", "program": "our DFT code", "energy_above_hull_meV_per_atom": 92, "magnetic_order": "none"}, "notes_on_the_results": {"notes": ["Aligned by the mean electrostatic potential, HSE06's valence-band top lies 1.09 eV below r²SCAN's, and its conduction-band bottom 0.52 eV above r²SCAN's, whose gap is 3.31 eV with the supercell's settings. Unless it is said below, a deep level stays put while those edges move, so its depth changes by that edge's shift.", "The level (+1/−1) takes more than one electron at once (negative U), and there the charge 0 lies 0.54 eV higher.", "At a charge of +1, it has 2 F at 1.10 to 1.22 Å, and 2 F atoms have moved 0.7 to 0.8 Å towards it. At a charge of −1, it has 2 Ag at 1.87 Å, and 2 Ag atoms have moved 0.8 Å towards it.", "These energies put the crystal 92 meV per atom above its competing phases of other formulas, so it is taken as level with them, which narrows the chemical potentials' range or fixes them. From H₂ gas at 1000 K and 1 bar, whatever else that would form, H⁺ costs −0.81 eV with the Fermi level at the valence-band top.", "F₂ and H₂ are taken as no richer than at 1000 K and 1 bar, and all else is at 0 K. Steam and hydrogen's other gaseous compounds are counted only as solids at 0 K, so in a crystal that hydrogen reduces easily the true formation energy is higher. With the Fermi level less than 0.31 eV above the valence-band top its energy is below zero, so it would form until it had pushed the Fermi level back. No growth is in equilibrium with so unstable a crystal. Its own atoms' chemical potentials are on average 0.09 eV higher than those that are used, and one element's may be many times that, which would shift the formation energies, but not the levels."]}, "run_times": {"this_property": ["Our DFT code, r²SCAN single point (18 atoms, 75 k-points): 9 s on 4 vCPUs (Intel Xeon).", "Our DFT code, HSE06 single point with band energies (18 atoms, 18 k-points, bands at 1 k-point): 32 s on 16 vCPUs (AMD EPYC).", "Our DFT code, r²SCAN single point with band energies (18 atoms, 64 k-points, bands at 4 k-points): 12 s on 4 vCPUs (Intel Xeon).", "Our DFT code, r²SCAN DFPT Γ-point phonons, permittivity and Born charges with their ground state (18 atoms, 75 k-points, further k-points of its own for the field's response): 54 s on 16 vCPUs (AMD EPYC).", "pydefect, finite-size charge corrections, 12 runs: 2 to 3 s each on 4 vCPUs (AMD EPYC), summing to 33 s.", "Its runs, timed or not, include those on the perfect crystal, and any on an element, but not those behind its hull of competing phases."]}}